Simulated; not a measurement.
{"formula": "Y4CN", "space_group": "Imma", "property": "electron–phonon coupling and superconductivity", "method": {"name": "Harmonic phonons and their coupling to the electrons by linear response in r²SCAN, without spin–orbit coupling, and then the isotropic Eliashberg equations, with an assumed μ* of 0.13, the conventional value (arXiv:cond-mat/9604124), which we take at the phonons' root mean square energy", "program": "dft", "known_error": "In our tests on 39 superconductors it gave 0.3 to 5.5 times the measured transition temperature, and typically 1.3 times, on 20 its λ was typically 1.5 times the value inferred from experiment, and a few metals that hardly superconduct, or don't, got transitions of up to 12 K."}, "notes": ["The mesh of phonons stands for a supercell 14 Å wide. The electrons' smearing of 0.4 eV, with which the phonons were calculated, can hide a weak charge-density wave. For the sums over the Fermi surface, the phonons and their coupling were interpolated onto a much denser mesh.", "A transition temperature of zero means that none was found down to 0.1 K."], "values": {"electron_phonon_coupling_lambda": 0.3, "lambda_by_the_element_that_moves": {"Y": 0.21, "C": 0.04, "N": 0.05}, "three_lowest_branches_share_of_lambda_percent": 9, "most_strongly_coupled_share_of_the_zone_that_gives_half_of_lambda_percent": 44, "superconducting_temperature_K": 0.0, "superconducting_temperature_at_other_mu_star_K": {"0.10": 0.11, "0.16": 0}, "superconducting_temperature_anisotropic_K": 0.0, "sommerfeld_coefficient_with_phonon_enhancement_mJ_per_K2_per_mol_of_formula_units": 11, "plasma_energy_eV": 2.6, "root_mean_square_fermi_speed_1e6_m_per_s": 0.31, "coupling_weighted_logarithmic_mean_phonon_energy_meV": 22, "coupling_weighted_root_mean_square_phonon_energy_meV": 29, "lambda_times_mean_square_phonon_energy_meV2": 250, "phonon_energy_below_which_half_of_lambda_lies_meV": 20, "highest_phonon_energy_meV": 60}, "structure": {"cell": {"a": 7.167, "b": 7.223, "c": 10.144}, "sites": [["Y", "8h", 0, 0.0175, 0.2427], ["Y", "8i", 0.2364, 0.25, 0.0074], ["C", "4a", 0, 0, 0], ["N", "4c", 0.25, 0.25, 0.25]], "relaxed_in": "r²SCAN", "starting_structure": "a calculated one from the Alexandria database"}, "ground_state": {"method": "r²SCAN", "program": "dft", "energy_above_hull_meV_per_atom": 40, "magnetic_order": "none"}, "notes_on_the_results": {"notes": ["With an eighth of the points on the mesh for the Fermi surface, λ comes out 2% higher. The full mesh's density of states is within 3% of the converged one. The phonons' own mesh wasn't refined."]}, "run_times": {"this_property": ["r²SCAN single point, 2 runs (12 atoms): 12 s (48 k-points) and 59 s (7×7×7 k-mesh) on 4 vCPUs.", "r²SCAN relaxation (12 atoms, 144 k-points, 2 steps): 16 s on 4 vCPUs (Intel Xeon 6975P-C).", "r²SCAN DFPT electron–phonon coupling with its ground state, Boltzmann resistivity and Eliashberg equations (12 atoms, 4×4×4 k-mesh, 2×2×2 q-mesh, 12×12×12 fine k- and q-mesh): 12 min on 60 vCPUs (Intel Xeon).", "Together these used 12 vCPU-hours."]}}